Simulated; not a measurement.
{"formula": "Li2IrO3", "space_group": "C2/m", "property": "relaxed structure and ground state", "method": {"name": "PBE+D3", "program": "dft", "in_general": "The crystal is relaxed with density functional theory in a plane-wave PAW code, using PBE+D3, with spin. That is PBE, a GGA functional, with the D3(BJ) correction for dispersion forces. DFT starts from a learned potential's guess (PET-MAD or PET-OMat) where that lies near the starting structure, and from the starting structure too where the guess goes far. A few collinear magnetic orders are tried wherever a moment survives, and the relaxation keeps the starting symmetry unless such an order lowers it. All this is at 0 K, for perfectly ordered crystals, without zero-point energy, spin–orbit coupling or a Hubbard U.", "caveats": ["The ground state's runs didn't search the filling of the open d or f shell, so a state of lower energy, perhaps with a gap, may have been missed."]}, "structure": {"cell": {"a": 4.956, "b": 8.967, "c": 5.078, "beta": 108.67}, "sites": [["Li", "2a", 0, 0, 0], ["Li", "2d", 0, 0.5, 0.5], ["Li", "4g", 0, 0.3401, 0], ["Ir", "4h", 0, 0.1701, 0.5], ["O", "4i", 0.2301, 0, 0.7286], ["O", "8j", 0.25, 0.1678, 0.2543]], "relaxed_in": "PBE+D3", "starting_structure": "a calculated one from the Open Quantum Materials Database", "before_relaxation": {"space_group": "C2/m", "cell": {"a": 5.083, "b": 8.891, "c": 5.096, "beta": 109.39}, "sites": [["Li", "2a", 0, 0, 0], ["Li", "2d", 0, 0.5, 0.5], ["Li", "4g", 0, 0.3411, 0], ["Ir", "4h", 0, 0.1682, 0.5], ["O", "4i", 0.2366, 0, 0.7368], ["O", "8j", 0.2483, 0.1704, 0.2579]]}}, "values": {"volume_Å3_per_atom": 8.91, "density_g_per_cm3": 7.89, "formation_energy_eV_per_atom": -1.449, "band_gap_eV": 0.0, "magnetic_order": "antiferromagnetic", "net_spin_moment_μB_per_formula_unit": 0.0, "largest_atomic_spin_moment_μB": 0.46}, "notes_on_the_results": {"notes": ["Relaxed Li₂IrO₃: space group C2/m, 12 atoms in the primitive cell, 8.91 Å³ per atom, 7.89 g/cm³", "Neighbours: Li1 has 6 O (2 at 2.05 and 4 at 2.11 Å) [LiO₆ octahedron, angles 86 to 94°]. Li2 has 6 O (2 at 2.03 and 4 at 2.09 Å) [LiO₆ octahedron]. Li3 has 6 O (2 at 2.06 and 4 at 2.14 Å) [LiO₆ octahedron, angles 87 to 96°]. Ir has 6 O (2 at 2.02, 2 at 2.03 and 2 at 2.05 Å) [IrO₆ octahedron, angles 83 to 94°]. O1 has 2 Ir at 2.03 Å and 4 Li (1 at 2.03, 1 at 2.05 and 2 at 2.14 Å). O2 has 2 Ir at 2.02 and 2.05 Å and 4 Li at 2.06 to 2.14 Å. The shortest Ir–Ir distance is 2.86 Å, Li–Li 2.86 Å and Li–Ir 2.91 Å.", "Formation energy: −1.449 eV per atom, from bcc Li (space group Im-3m), fcc Ir (space group Fm-3m) and O₂ molecules.", "Magnetism: undecided, since the lowest states are too close to rank with confidence. One has a net moment of 1.0 μB per formula unit, and the results here are for another, which is antiferromagnetic, with no net moment. Spins are parallel out to 2.86 Å, and opposed in all of the Ir–Ir pairs at 3.05 Å. The moments within atomic spheres, whose radii are about 0.4 of each atom's shortest bond and so grow with it, are Ir ±0.46, O2 ±0.08 μB.", "This is the lowest state found from 14 collinear starts. On the structure relaxed from parallel spins, rougher runs with fewer k-points give the states these energies in meV per Ir, by the share of Ir–Ir pairs that are opposed: none at 2.88 Å, none at 3.02 Å and all at 5.09 Å, −1.4; parallel, 0; none at 2.88 Å, all at 3.02 Å and none at 5.09 Å, +2.6; this order (none at 2.88 Å, all at 3.02 Å and all at 5.09 Å), +2.7. With each relaxed and with the full k-points, this state lies 1.8 meV per Ir below parallel spins. The order that is lowest in the list ends 0.2 meV per Ir above this one. The list leaves out further states, from +11.7 up.", "Band gap (PBE+D3): none, or under 0.05 eV, as the valence and conduction bands touch or nearly do. The density of states at the Fermi level, averaged over about 0.1 eV, is 0.23 per eV per atom."]}, "run_times": {"this_calculation": ["PBE+D3 single point, 5 runs (12 atoms): from 9 s (192 k-points, light settings) to 16 s (240 k-points, spin-polarised, light settings) on 4 vCPUs (Intel Xeon), summing to 65 s.", "PBE+D3 single point, 14 runs (spin-polarised): from 4 s (24 atoms, 96 k-points, light settings) to 29 s (12 atoms, 864 k-points) on 16 vCPUs, summing to 2.2 min.", "PBE+D3 relaxation, 2 runs (spin-polarised): 9 s (12 atoms, 360 k-points, 7 steps) and 19 s (24 atoms, 196 k-points, 9 steps) on 16 vCPUs.", "PBE+D3 single point (12 atoms, 192 k-points, spin-polarised, light settings): 51 s on 4 vCPUs (Intel Xeon).", "PBE+D3 single point with band energies, 2 runs (24 atoms, 432 k-points, spin-polarised): 13 s (bands at 27 k-points) and 27 s (bands at 326 k-points) on 16 vCPUs (AMD EPYC).", "s-dftd3, D3 dispersion energies at several volumes (12 atoms): 1 s on 4 vCPUs (AMD EPYC).", "Together these used 61 vCPU-minutes."]}}